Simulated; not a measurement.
{"formula": "FeI2", "space_group": "P-3m1", "property": "relaxed structure and ground state", "method": {"name": "r²SCAN+rVV10", "program": "dft", "spin_orbit_shift_from": {"band gap": "r²SCAN+rVV10+SOC", "formation energy": "r²SCAN+rVV10+SOC"}, "in_general": "The crystal is relaxed with density functional theory in a plane-wave PAW code, using r²SCAN+rVV10, with spin. That is r²SCAN, a meta-GGA functional, with the nonlocal rVV10 term for dispersion forces. DFT starts from a learned potential's guess (PET-MAD or PET-OMat) where that lies near the starting structure, and from the starting structure too where the guess goes far. A few collinear magnetic orders are tried wherever a moment survives, and the relaxation keeps the starting symmetry unless such an order lowers it. All this is at 0 K, for perfectly ordered crystals, without zero-point energy, spin–orbit coupling or a Hubbard U."}, "values": {"volume_Å3_per_atom": 31.67, "density_g_per_cm3": 5.41, "formation_energy_eV_per_atom": -0.309, "cohesive_energy_eV_per_atom": 2.92, "band_gap_eV": 0.68, "least_direct_gap_eV": 0.76, "formation_energy_with_spin_orbit_eV_per_atom": -0.247, "band_gap_with_spin_orbit_eV": 0.0, "magnetic_order": "antiferromagnetic", "net_spin_moment_μB_per_formula_unit": 0.0, "largest_atomic_spin_moment_μB": 3.52}, "structure": {"cell": {"a": 4.034, "c": 6.744}, "sites": [["Fe", "1a", 0, 0, 0], ["I", "2d", "1/3", "2/3", 0.2384]], "relaxed_in": "r²SCAN+rVV10", "starting_structure": "a calculated one from the Materials Project", "before_relaxation": {"space_group": "P-3m1", "cell": {"a": 4.038, "c": 7.041}, "sites": [["Fe", "1a", 0, 0, 0], ["I", "2d", "1/3", "2/3", 0.2272]]}}, "measured": ["Measured at an unlisted temperature: a = 4.040 Å and c = 6.750 Å (Wyckoff, Crystal Structures, volume 1, 1963; COD 9009103). The relaxed volume is 0.4% smaller. Only the cell is compared, since that entry's coordinates are uncertain."], "notes_on_the_results": {"notes": ["Relaxed FeI₂: space group P-3m1, 3 atoms in the primitive cell, 31.67 Å³ per atom, 5.41 g/cm³", "Neighbours: Fe has 6 I at 2.83 Å [FeI₆ octahedron]. I has 3 Fe at 2.83 Å.", "The strongest bonds, judged by their lengths, form layers, and the shortest contact between those is I–I at 4.23 Å.", "Formation energy: −0.309 eV per atom, from ferromagnetic bcc Fe (space group Im-3m) and solid I₂ (space group Cmce).", "Magnetism: antiferromagnetic, with no net moment. Spins are parallel out to 4.03 Å, and opposed in all of the Fe–Fe pairs at 6.74 Å and in none at 6.99 Å. The spins form alternating (001) layers, 6.7 Å apart. The moments within atomic spheres, whose radii are about 0.4 of each atom's shortest bond and so grow with it, are Fe ±3.52, I ±0.12 μB.", "This is the lowest state found from 16 collinear starts. On one structure close to the final one, rougher runs with fewer k-points give the states these energies in meV per Fe, by the share of Fe–Fe pairs that are opposed: this order (none at 4.00 Å and all at 6.74 Å), −5.3; half at 4.00 Å and none at 6.74 Å, −1.9; half at 4.00 Å and all at 6.74 Å, −0.3; parallel, 0; all at 4.00 Å and none at 6.74 Å, +27. With each relaxed and with the full k-points, this state lies 5.4 meV per Fe below parallel spins.", "The starting symmetry leaves electrons in a partly filled degenerate level, so strains that split it were tried too, and led to this state.", "Parallel spins gain 127 meV per Fe on leaving the crystal's symmetry, under which the electrons share a degenerate level's orbitals equally. That comes from filling some of those orbitals rather than others, together with the distortion, and mostly from the filling if the atoms hardly move. The comparison of the orders allows for it.", "That distortion strains the crystal by up to 1.8%, which is averaged out in the structure above. Before that averaging, Fe has 6 I (2 at 2.79 and 4 at 2.85 Å).", "Band gap (r²SCAN+rVV10): 0.68 eV, indirect. The least direct gap is 0.76 eV. That is in the zone of the magnetic cell, which is twice as large as the crystal's primitive cell and folds its bands.", "Band gap in r²SCAN+rVV10, with spin–orbit coupling: none, as the valence and conduction bands overlap by at least 0.43 eV. Without it the gap is 0.68 eV.", "Spin moments in μB with the coupling (and without it, on the same k-mesh), given without their signs, and started from the ground state's own along c: Fe 3.54 (3.52). Orbital moments aren't counted.", "In r²SCAN+rVV10 the coupling raises the formation energy by 0.062 eV per atom, to −0.247."]}, "run_times": {"this_calculation": ["r²SCAN+rVV10 single point, 6 runs (spin-polarised): from 11 s (3 atoms, 144 k-points) to 15 s (6 atoms, 144 k-points, light settings) on 4 vCPUs, summing to 79 s.", "r²SCAN+rVV10 relaxation, 3 runs (3 atoms, spin-polarised): from 23 s (450 k-points, 2 steps) to 1.8 min (2,890 k-points, 4 steps) on 16 vCPUs, summing to 3.2 min.", "r²SCAN+rVV10 single point, 13 runs: from 4 s (3 atoms, 243 k-points, light settings) to 26 s (6 atoms, 64 k-points, spin-polarised, light settings) on 4 vCPUs, summing to 2.8 min.", "r²SCAN+rVV10 single point, 7 runs (spin-polarised): from 9 s (6 atoms, 96 k-points, light settings) to 1.7 min (6 atoms, 288 k-points) on 16 vCPUs, summing to 2.9 min.", "r²SCAN+rVV10 relaxation, 8 runs (spin-polarised): from 10 s (3 atoms, 180 k-points, 6 steps) to 36 s (6 atoms, 90 k-points, 8 steps) on 16 vCPUs, summing to 2.9 min.", "r²SCAN+rVV10 single point with band energies, 2 runs (6 atoms, 288 k-points, spin-polarised): 14 s (bands at 38 k-points) and 54 s (bands at 192 k-points) on 16 vCPUs.", "r²SCAN+rVV10+SOC single point with band energies (6 atoms, 60 k-points, bands at 12 k-points): 89 s on 16 vCPUs (AMD EPYC).", "Together these used 3.4 vCPU-hours."]}}